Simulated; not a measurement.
{"property": "hyperfine couplings of a paramagnetic defect, as ESR and ENDOR would see them", "host": "zinc-blende GaAs", "formula": "GaAs", "defect": "As on a site of Ga next to Ga on a site of As", "symbol": "As_Ga–Ga_As", "charge": 1, "spin_S": "1/2", "method": "Every coupling is calculated by DFT, and not measured, in the plane-wave PAW program VASP 6.6.1 (a patched build), with the tensors as in Szász, Hornos, Marsman and Gali (Phys. Rev. B 88, 075202). Each is under its method's name: the screened hybrid HSE06; DD-PBE0, an unscreened hybrid with a share of 1/ε∞ = 0.086 of exact exchange (with ε∞ from r²SCAN in our DFT code); the meta-GGA r²SCAN; or the GGA PBEsol. With less exact exchange a trapped carrier tends to spread further. The cell has 216 sites, on r²SCAN's lattice from our DFT code, with one mean-value k-point, a cutoff of 280 eV and the PAW files As_GW and Ga_GW. The starting structure and the spin came from an earlier search over sites, shapes and spins, in r²SCAN and HSE06 in our DFT code. HSE06 relaxed it at that spin, aiming at forces under 0.05 eV/Å. Each method was then made self-consistent at that one structure and spin, from HSE06's orbitals. To show the one k-point's error, which is probably smaller in the hybrids, PBEsol was also run on a 2×2×2 Monkhorst–Pack mesh. It leaves out the frozen core's polarisation at As and Ga. No quadrupole coupling is given for Ga, as the field gradient there depends too much on the PAW file or on spin–orbit coupling. The calculation is scalar-relativistic, with no spin–orbit coupling, and so has no g shift and no orbital term. It has no vibrations either. Nuclear spins, moments and abundances are from EasySpin's table, after Stone (IAEA INDC(NDS)-0658 and 0650).", "lab_check": "For nuclei other than transition-metal guests' own, the method passed its check against 73 measured couplings of 45 centres: HSE06's median error in a coupling's size was 7%, with 65 within 30%. DD-PBE0's was 7%, r²SCAN's 10% and PBEsol's 19%. HSE06's median error in 16 measured quadrupole couplings' sizes was 8%, and 58 of 71 centres had the point group of their source's model. Signs weren't checked, and many of the measured values were read from abstracts or from others' tables. Another 8 measured centres have no finished calculation.", "known_error": "In tests in HSE06 on a few centres, the largest coupling of the atom with the most spin changed by up to 7% in a cell twice as large (5 centres, in SiC, AlN, Si₃N₄ and HfO₂), by up to 3% with a higher cutoff and finer grids (9 centres), and by under 1% when relaxed further (10). In the first two of those tests, weaker couplings changed by up to 11% and 6%. All of those were at the Γ point. For five more centres in smaller cells of InGaZnO₄, In₂O₃ and ZnO, three of them at a mean-value point, the higher cutoff and finer grids changed none by over 4%. In narrower gaps the spin reaches further, and the errors are larger: for Se⁺ in Si, in PBEsol, 512 sites on a mesh changed the nearest Si's coupling by about 20%, and a weaker one by over a factor of two. Each PAW file was tested on a few small radicals or free ions, against all-electron X2C in PySCF in the same functional, with the coupling's operator by our own code. Each isotope below has VASP's error in a for the worst test with s-like spin, and for the worst with pure p or d spin, whose a comes from polarisation alone, where there was such a test. Those errors are percentages of the all-electron HSE06 value, and a positive one lies on the side away from zero. With p or d spin, much of r²SCAN's and PBEsol's difference from HSE06 in a is this error in the core's treatment, so b and the atoms' spins compare the functionals more fairly. The field gradients weren't tested in that way. Quadrupole couplings of B, Zn, Ga, Ge and In may be somewhat off. Searching 61 defects again, with three times the random moves, found a lower state at 7 of their 183 stable charges (4%).", "definitions": "Couplings are for H = S·A·I, with the state's whole spin S, and include the sign of the isotope's magnetic moment. The isotropic part a is the contact term. The axial part b is half of the dipolar principal value of largest size, so an axial tensor has a + 2b along its axis and a − b across it. At g = 2, 28.0 MHz splits a line by 1 mT. Vzz is the electric field gradient's principal value of largest size, and η is |Vxx − Vyy|/|Vzz|. In the methods other than HSE06, b and Vzz are from the principal values whose axes lie nearest to HSE06's. An atom's spin is the net spin, in electrons, of all the space that is nearer to it than to any other atom, so a vacancy's is shared among its neighbours. The parts by angular momentum are those within its PAW sphere, which misses much of a diffuse orbital and can take in some of a neighbour's. Places are in Å from the defect's middle. They and the axes are in the Cartesian frame of the primitive cell below. A small v is a vacancy.", "notes": ["In HSE06 15% of the net spin lies on the half of the cell's atoms that are furthest from the defect and from its main spins, so its couplings probably depend on the cell's size.", "In PBEsol the largest coupling of the atom with the most spin differs between the one k-point and the mesh by 27% of the larger, so the other methods' values may be rough too."], "structure_in_HSE06": {"in_words": "One As lies on a 4-fold site of Ga, with 3 As at 2.47 Å and 1 Ga at 2.52 Å. One Ga lies on a 4-fold site of As, with 3 Ga at 2.39 to 2.49 Å and 1 As at 2.52 Å. Those two atoms are 2.52 Å apart.", "atoms_as_element_x_y_z_spin": ["As -0.74 -0.71 -0.74 0.00", "Ga 0.74 0.71 0.74 0.23", "Ga 2.07 -0.76 2.08 0.00", "As 0.64 -2.16 -2.18 0.01", "As -2.18 -2.16 0.64 0.01", "As -2.19 0.67 -2.19 0.00", "Ga 2.04 2.20 -0.76 0.12", "Ga -0.76 2.20 2.06 0.12"]}, "spin_on_all_atoms_by_element": {"HSE06": {"As": 0.42, "Ga": 0.57}, "DD-PBE0": {"As": 0.48, "Ga": 0.52}, "r²SCAN": {"As": 0.47, "Ga": 0.53}, "PBEsol": {"As": 0.53, "Ga": 0.47}, "PBEsol on the mesh": {"As": 0.54, "Ga": 0.46}}, "isotopes": {"⁶⁹Ga": {"I": "3/2", "γ/2π_MHz/T": 10.248, "Q_barn": 0.171, "natural_abundance_percent": 60.108, "tests_on_radicals": {"with s-like spin": {"all_electron_a_in_HSE06_MHz": 1783, "VASP's_error_percent": {"HSE06": 1, "r²SCAN": -4, "PBEsol": 1}}, "with pure p spin": {"all_electron_a_in_HSE06_MHz": -310, "VASP's_error_percent": {"HSE06": 6, "r²SCAN": 39, "PBEsol": 2}}, "VASP's_error_in_b_in_HSE06_percent": 3}}, "⁷⁵As": {"I": "3/2", "γ/2π_MHz/T": 7.315, "Q_barn": 0.314, "natural_abundance_percent": 100.0, "tests_on_radicals": {"with s-like spin": {"all_electron_a_in_HSE06_MHz": 1127, "VASP's_error_percent": {"HSE06": 2, "r²SCAN": -3, "PBEsol": 3}}, "with pure p spin": {"all_electron_a_in_HSE06_MHz": -25.0, "VASP's_error_percent": {"HSE06": 43, "r²SCAN": 218, "PBEsol": -30}}, "VASP's_error_in_b_in_HSE06_percent": 1}}}, "about_the_shells": "No symmetry was imposed on the runs. The approximate point group has those of the crystal's operations that keep the nearby atoms within 0.07 Å (0.2 Å in a flexible network, if its bonds match), and the main spins and their couplings within 15%, in HSE06 or on a mesh if one was run. Spins and tensors are averaged over it, since the supercell and its k-point often have less symmetry than the defect. Where they split like nuclei by more than that, the group found is too low. A shell is the nuclei of one element that lie about as far from the defect's middle and whose principal values match within about 5% of the largest, by symmetry or by chance. Its values are their mean, and its place, neighbours and axis are those of one of them. Only the defect's own atoms, those with the most spin and the most strongly coupled are given, and none that lies nearly as close to the defect's image in the next cell. The values are for one frozen structure, whose spin can be gathered on fewer atoms than ESR finds. A real centre that hops or tunnels between like distortions shows their average, and one on another of the host's sites may differ.", "approximate_point_group": "Cs", "shells": [{"nucleus": "⁶⁹Ga", "count": 1, "role": "the defect's own and the one with the most spin in HSE06", "place_Å": "0.74 0.71 0.74", "neighbours": "3 Ga at 2.39 to 2.49 Å and 1 As at 2.52 Å", "spin_on_each_atom": {"HSE06": 0.232, "DD-PBE0": 0.199, "r²SCAN": 0.207, "PBEsol": 0.166, "PBEsol on the mesh": 0.159}, "spin_in_its_sphere_in_HSE06": {"s": -0.002, "p": 0.2, "d": 0.01}, "isotropic_a_MHz": {"HSE06": -95.7, "DD-PBE0": -58.7, "PBEsol": -15.9, "PBEsol on the mesh": -17.2}, "axial_b_MHz": {"HSE06": 79.3, "DD-PBE0": 67.4, "r²SCAN": 74.0, "PBEsol": 55.4, "PBEsol on the mesh": 44.2}, "principal_values_in_HSE06_MHz": [-176, -174, 62.8], "axis_of_b_in_HSE06": "-0.71 0.00 0.71"}, {"nucleus": "⁷⁵As", "count": 1, "role": "the defect's own", "place_Å": "-0.74 -0.71 -0.74", "from_the_nearest_atom_with_the_most_spin_Å": 2.52, "neighbours": "3 As at 2.47 Å and 1 Ga at 2.52 Å", "spin_on_each_atom": {"HSE06": 0.004, "DD-PBE0": 0.005, "r²SCAN": 0.003, "PBEsol": 0.007, "PBEsol on the mesh": 0.007}, "spin_in_its_sphere_in_HSE06": {"s": -0.002, "p": -0.005, "d": 0.002}, "isotropic_a_MHz": {"HSE06": -39.1, "DD-PBE0": -29.1, "r²SCAN": -21.2, "PBEsol": -23.0, "PBEsol on the mesh": -22.2}, "axial_b_MHz": {"HSE06": 0.68, "DD-PBE0": 0.43, "r²SCAN": 0.47, "PBEsol": 0.25, "PBEsol on the mesh": 0.22}, "principal_values_in_HSE06_MHz": [-39.8, -39.8, -37.8], "axis_of_b_in_HSE06": "-0.30 0.90 -0.30", "quadrupole_coupling_eQVzz/h_MHz": {"HSE06": -121, "DD-PBE0": -113, "r²SCAN": -116, "PBEsol": -106, "PBEsol on the mesh": -103}, "η_in_HSE06": 0.06}, {"nucleus": "⁶⁹Ga", "count": 2, "place_Å": "-0.76 2.20 2.06", "from_the_nearest_atom_with_the_most_spin_Å": 2.49, "neighbours": "3 As at 2.43 to 2.48 Å and 1 Ga at 2.49 Å", "spin_on_each_atom": {"HSE06": 0.124, "DD-PBE0": 0.104, "r²SCAN": 0.109, "PBEsol": 0.087, "PBEsol on the mesh": 0.079}, "spin_in_its_sphere_in_HSE06": {"s": 0.015, "p": 0.095, "d": 0.009}, "isotropic_a_MHz": {"HSE06": 205, "DD-PBE0": 173, "r²SCAN": 168, "PBEsol": 159, "PBEsol on the mesh": 138}, "axial_b_MHz": {"HSE06": 40.9, "DD-PBE0": 33.6, "r²SCAN": 37.1, "PBEsol": 27.0, "PBEsol on the mesh": 24.2}, "principal_values_in_HSE06_MHz": [287, 166, 162], "axis_of_b_in_HSE06": "-0.57 0.57 0.59"}, {"nucleus": "⁷⁵As", "count": 2, "place_Å": "-2.13 0.71 3.49", "from_the_nearest_atom_with_the_most_spin_Å": 3.98, "neighbours": "4 Ga at 2.44 to 2.48 Å", "spin_on_each_atom": {"HSE06": 0.071, "DD-PBE0": 0.067, "r²SCAN": 0.068, "PBEsol": 0.061, "PBEsol on the mesh": 0.05}, "spin_in_its_sphere_in_HSE06": {"s": 0.003, "p": 0.039, "d": 0.001}, "isotropic_a_MHz": {"HSE06": 46.0, "DD-PBE0": 35.7, "r²SCAN": 52.2, "PBEsol": 34.4, "PBEsol on the mesh": 31.1}, "axial_b_MHz": {"HSE06": 27.0, "DD-PBE0": 25.4, "r²SCAN": 26.4, "PBEsol": 23.2, "PBEsol on the mesh": 18.1}, "principal_values_in_HSE06_MHz": [99.9, 20.2, 17.9], "axis_of_b_in_HSE06": "-0.69 -0.23 0.69", "quadrupole_coupling_eQVzz/h_MHz": {"HSE06": 16.2, "DD-PBE0": 14.7, "r²SCAN": 14.6, "PBEsol": 12.6, "PBEsol on the mesh": 11.5}, "η_in_HSE06": 0.59}, {"nucleus": "⁶⁹Ga", "count": 1, "caution": "Some of these results are doubtful; see the notes after them.", "place_Å": "2.07 -0.76 2.08", "from_the_nearest_atom_with_the_most_spin_Å": 2.39, "neighbours": "1 Ga at 2.39 Å and 3 As at 2.45 to 2.47 Å", "spin_on_each_atom": {"HSE06": 0.0, "DD-PBE0": 0.002, "r²SCAN": 0.0, "PBEsol": 0.004, "PBEsol on the mesh": 0.014}, "spin_in_its_sphere_in_HSE06": {"s": -0.004, "p": -0.005, "d": 0.005}, "isotropic_a_MHz": {"HSE06": -56.5, "DD-PBE0": -43.7, "r²SCAN": -38.0, "PBEsol": -33.0, "PBEsol on the mesh": -11.4}, "axial_b_MHz": {"HSE06": -0.77, "DD-PBE0": -0.62, "r²SCAN": -0.78, "PBEsol": -0.58, "PBEsol on the mesh": 3.36}, "principal_values_in_HSE06_MHz": [-58.0, -56.0, -55.4], "axis_of_b_in_HSE06": "0.68 -0.26 0.68", "notes_on_the_results": {"caution": ["Between the one k-point and the mesh, PBEsol differs by over a third in this shell's largest hyperfine coupling, so every method is rough there."]}}, {"nucleus": "⁶⁹Ga", "count": 2, "place_Å": "-3.58 2.12 4.92", "from_the_nearest_atom_with_the_most_spin_Å": 6.17, "neighbours": "4 As at 2.45 to 2.47 Å", "spin_on_each_atom": {"HSE06": 0.019, "DD-PBE0": 0.018, "r²SCAN": 0.018, "PBEsol": 0.017, "PBEsol on the mesh": 0.015}, "spin_in_its_sphere_in_HSE06": {"s": 0.001, "p": 0.014, "d": 0.004}, "isotropic_a_MHz": {"HSE06": 13.9, "DD-PBE0": 12.7, "r²SCAN": 14.7, "PBEsol": 15.6, "PBEsol on the mesh": 18.3}, "axial_b_MHz": {"HSE06": 6.67, "DD-PBE0": 6.23, "r²SCAN": 6.62, "PBEsol": 5.61, "PBEsol on the mesh": 4.68}, "principal_values_in_HSE06_MHz": [27.2, 7.64, 6.83], "axis_of_b_in_HSE06": "-0.59 0.54 0.60"}, {"nucleus": "⁷⁵As", "count": 2, "caution": "Some of these results are doubtful; see the notes after them.", "place_Å": "6.33 0.70 -4.99", "from_the_nearest_atom_with_the_most_spin_Å": 8.0, "neighbours": "4 Ga at 2.45 to 2.46 Å", "spin_on_each_atom": {"HSE06": 0.022, "DD-PBE0": 0.023, "r²SCAN": 0.024, "PBEsol": 0.024, "PBEsol on the mesh": 0.017}, "spin_in_its_sphere_in_HSE06": {"s": 0.001, "p": 0.013}, "isotropic_a_MHz": {"HSE06": 8.47, "DD-PBE0": 5.94, "r²SCAN": 12.2, "PBEsol": 6.67, "PBEsol on the mesh": 8.75}, "axial_b_MHz": {"HSE06": 8.94, "DD-PBE0": 9.55, "r²SCAN": 9.63, "PBEsol": 9.75, "PBEsol on the mesh": 6.28}, "principal_values_in_HSE06_MHz": [26.3, -0.68, -0.24], "axis_of_b_in_HSE06": "-0.69 0.20 0.70", "quadrupole_coupling_eQVzz/h_MHz": {"HSE06": -7.69, "DD-PBE0": -8.51, "r²SCAN": -7.99, "PBEsol": -9.09, "PBEsol on the mesh": -2.74}, "η_in_HSE06": 0.67, "notes_on_the_results": {"caution": ["Between the one k-point and the mesh, PBEsol differs by over a third in this shell's quadrupole coupling, so every method is rough there."]}}, {"nucleus": "⁷⁵As", "count": 2, "caution": "Some of these results are doubtful; see the notes after them.", "place_Å": "0.68 3.55 3.51", "from_the_nearest_atom_with_the_most_spin_Å": 3.97, "neighbours": "4 Ga at 2.45 to 2.46 Å", "spin_on_each_atom": {"HSE06": 0.02, "DD-PBE0": 0.021, "r²SCAN": 0.02, "PBEsol": 0.02, "PBEsol on the mesh": 0.018}, "spin_in_its_sphere_in_HSE06": {"p": 0.011, "d": 0.001}, "isotropic_a_MHz": {"HSE06": 4.75, "DD-PBE0": 4.22, "r²SCAN": 9.19, "PBEsol": 5.87, "PBEsol on the mesh": 5.2}, "axial_b_MHz": {"HSE06": 8.74, "DD-PBE0": 8.86, "r²SCAN": 8.83, "PBEsol": 8.55, "PBEsol on the mesh": 6.93}, "principal_values_in_HSE06_MHz": [22.2, -5.17, -2.82], "axis_of_b_in_HSE06": "-0.14 0.55 0.83", "quadrupole_coupling_eQVzz/h_MHz": {"HSE06": -11.7, "DD-PBE0": -13.5, "r²SCAN": -12.7, "PBEsol": -15.0, "PBEsol on the mesh": -9.89}, "η_in_HSE06": 0.59, "notes_on_the_results": {"caution": ["Between the one k-point and the mesh, PBEsol differs by over a third in this shell's quadrupole coupling, so every method is rough there."]}}], "agreement_between_methods": {"about": "Each is against HSE06. The overlap is 1 − Σ|s − s′|/Σ(|s| + |s′|) over all atoms, and is 1 where their spins are the same. The counts and the mean are over the shells above that have a principal value of 5 MHz or more in HSE06, and the mean is of the changes' sizes, in the principal value whose axis lies nearest to that of HSE06's largest.", "DD-PBE0": {"overlap_of_the_atoms'_spins": 0.92, "shells_with_the_same_sign_of_a": "8 of 8", "same_strongest_shell": true, "mean_change_in_the_largest_principal_value_percent": 15}, "r²SCAN": {"overlap_of_the_atoms'_spins": 0.94, "shells_with_the_same_sign_of_a": "8 of 8", "same_strongest_shell": true, "mean_change_in_the_largest_principal_value_percent": 18}, "PBEsol": {"overlap_of_the_atoms'_spins": 0.84, "shells_with_the_same_sign_of_a": "8 of 8", "same_strongest_shell": true, "mean_change_in_the_largest_principal_value_percent": 24}}, "host_crystal": {"space_group": "F-43m", "primitive_cell_Å": ["2.8340 -2.8341 0.0000", "-2.8340 0.0000 -2.8340", "2.8340 2.8341 0.0000"], "supercell_matrix": [[3, 6, 3], [3, 0, 3], [3, 0, -3]], "nearest_image_Å": 17}, "run_times": ["a rough start in PBEsol or PBEsol+U, an HSE06 relaxation, and the couplings in HSE06 and then in the three other methods, and in PBEsol on a mesh, in VASP (216 atoms): 7,222 s on 32 vCPUs (Intel Xeon)."]}